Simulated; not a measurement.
{"material": "amorphous Zr₅₀N₃₁Al₁₉", "nominal_atomic_percent": {"Al": 19.0, "N": 31.0, "Zr": 50.0}, "how_its_cells_were_made": "The learned potential PET-MAD-S 1.6 cooled 6 melts of about 100 atoms (starting temperature 3400 to 3700 K) at 75 to 82 K/ps, with its pressure corrected to DFT's, to 45% of their starting temperature, and then to 300 K in a few ps. VASP, in r²SCAN at one k-point, without spin, then relaxed each glass's atoms and volume at 0 K. Springs keep nitrogen atoms from pairing while a cell is hot, so a real melt might lose that nitrogen as gas. So fast a quench leaves more disorder than a real glass has, and the composition may really crystallise or unmix.", "cell": "Number 1 of 6. One cell's values scatter about the glass's.", "atoms_in_the_cell": {"Al": 19, "N": 31, "Zr": 50}, "structure": {"method": "A learned potential's quench, relaxed in r²SCAN by VASP.", "cubic_cell_side_angstrom": 11.709, "positions_angstrom": {"Al": [[2.36, 0.55, 3.67], [4.08, 10.88, 5.29], [8.15, 0.5, 2.53], [2.71, 0.64, 10.3], [5.56, 1.19, 10.23], [7.75, 5.75, 10.85], [11.55, 9.41, 4.77], [4.41, 0.07, 8.01], [3.55, 11.5, 1.24], [5.97, 6.04, 8.77], [1.48, 1.56, 0.9], [6.5, 3.66, 10.1], [8.1, 8.89, 1.66], [1.85, 1.32, 7.74], [10.97, 1.12, 11.24], [0.27, 11.49, 9.18], [9.51, 7.49, 11.47], [4.71, 10.42, 10.3], [8.73, 5.99, 3.63]], "N": [[11.58, 8.83, 6.69], [8.3, 3.09, 6.79], [6.19, 8.84, 1.33], [5.79, 2.86, 4.28], [5.18, 3.47, 7.06], [5.49, 4.72, 1.9], [2.89, 8.75, 7.15], [4.03, 8.21, 2.93], [8.41, 8.94, 6.25], [11.68, 3.97, 2.07], [11.63, 5.76, 5.89], [2.06, 5.14, 8.03], [0.23, 4.96, 10.92], [11.61, 3.11, 4.75], [8.19, 0.38, 7.46], [2.28, 4.96, 2.85], [1.39, 8.62, 1.4], [5.34, 9.22, 5.66], [10.78, 3.83, 8.06], [8.39, 5.77, 5.75], [9.73, 0.47, 3.76], [3.1, 4.05, 10.75], [2.84, 3.81, 5.27], [1.24, 7.45, 9.23], [9.31, 9.89, 9.17], [9.83, 6.81, 8.28], [2.84, 6.49, 0.24], [8.9, 3.43, 1.3], [4.2, 8.51, 10.05], [5.2, 5.94, 4.87], [6.6, 1.55, 1.49]], "Zr": [[0.76, 7.3, 11.45], [11.08, 8.63, 8.92], [4.8, 5.32, 0.04], [11.15, 11.52, 2.32], [8.12, 8.15, 8.52], [1.59, 10.3, 6.66], [3.08, 6.34, 9.67], [8.19, 1.97, 11.67], [7.09, 3.43, 2.5], [6.26, 8.15, 10.95], [10.2, 2.69, 2.9], [5.35, 0.94, 3.29], [9.61, 10.31, 11.32], [9.75, 10.52, 7.07], [4.43, 2.49, 0.61], [4.25, 4.43, 3.65], [2.32, 9.37, 9.38], [3.82, 8.57, 0.62], [11.43, 0.96, 5.23], [6.7, 2.08, 7.84], [10.01, 1.85, 8.04], [2.38, 6.93, 2.38], [3.92, 5.17, 6.65], [6.79, 10.62, 6.33], [1.4, 7.14, 6.91], [3.88, 3.13, 8.99], [9.91, 4.09, 5.7], [10.0, 7.28, 6.13], [8.86, 9.91, 4.18], [6.71, 4.29, 5.65], [2.24, 9.68, 3.23], [8.71, 4.87, 8.22], [4.91, 8.66, 7.91], [8.35, 1.35, 5.3], [1.57, 3.08, 3.51], [1.77, 4.52, 0.71], [0.95, 3.04, 9.95], [4.0, 2.07, 5.87], [1.05, 10.39, 0.25], [11.56, 5.65, 8.97], [5.68, 9.61, 3.36], [0.1, 5.57, 3.72], [1.1, 3.81, 6.57], [6.84, 7.41, 5.65], [3.79, 7.91, 5.14], [7.47, 11.09, 9.31], [10.95, 8.26, 2.26], [6.36, 11.08, 0.68], [5.99, 6.82, 2.58], [10.36, 4.84, 0.67]]}}, "density": {"method": "The volume that VASP's r²SCAN gave after the learned potential's quench.", "known_error": "Against 31 measured amorphous metals it was 3% high on average, and its root-mean-square error in a change was 9%.", "g_per_cm3": 5.7}, "resistivity": {"method": "Calculated by the Kubo–Greenwood formula, in r²SCAN without spin, by our plane-wave PAW DFT code, at 500 eV on a shifted 3×3×3 mesh. The formula's delta function is broadened to a half-width of 0.1 eV at 1/e of its height. The conductivity is averaged over the axes. The structure is VASP's relaxed one, with no thermal motion, so the temperature enters only by the Fermi function. Spin–orbit coupling, localisation beyond the cell, and a real sample's impurities, voids and surfaces are left out.", "known_error": "It narrowly missed our bar on 93 measured amorphous metals with under 40% of Mn, Fe and Co. It was about 10% low on average, and the root-mean-square error of the logarithm was 26% (32% among films), against 53% for one constant. By a split made afterwards, the 71 that are based on transition metals give 21% against 28%, with 83% of clearly different pairs in the right order, where our bar is 85%. All ten that measure over 300 µΩ cm came out at 0.4 to 0.7 of that. Only one of the 93 held nitrogen, and none was a boride or phosphide of an early transition metal.", "cautions": ["Some of these results are doubtful; see the notes after them."], "at_300_k_microohm_cm": 297.0, "at_other_broadenings_microohm_cm": {"0.05 eV": 327.0, "0.2 eV": 263.0, "0.4 eV": 236.0}, "notes_on_the_results": {"cautions": ["In this cell, the program found no broadening at which the conductivity is level at 300 K.", "The ten checked alloys that were calculated at over 200 µΩ cm came out at 0.5 to 1.4 of their measured values, and mostly too low."]}}, "density_of_states": {"method": "Our sums over the same levels, in r²SCAN without spin, by our plane-wave PAW DFT code, each broadened by exp(−x²/s²) with s = 0.15 eV, and counting both spins.", "known_error": "It wasn't checked against measurements. A measured Sommerfeld coefficient is larger than the bare one, by the electrons' coupling to vibrations and spins.", "at_the_fermi_level_per_ev_and_atom": 0.4}, "run_times": ["r²SCAN ground state and Kubo–Greenwood sums in our DFT code (100 atoms): 189 s on 16 vCPUs (AMD EPYC)."]}